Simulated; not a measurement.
{"formula": "KBa4F10", "space_group": "I4/m", "property": "magnetic ground state among collinear orders", "method": {"name": "r²SCAN", "program": "dft", "known_error": "On oxides and halides that come out as metals without a U in our tests, it told rightly whether a magnet has a net moment or is an antiferromagnet in 25 of 44, and gave moments to 32 of 38 that have no magnetic order. Its competing phases and elements may have used any of our builds. Put on one zero, their energies agreed within 0.13 meV per atom in nine of ten, but about one magnetic run in fifty ended in another state."}, "notes": ["The moments are spins alone, and a site's is that within a sphere whose radius is about 0.4 of its atom's shortest bond.", "A label such as F1 counts that element's sites, in the structure's order.", "r²SCAN can give a metal moments that are too large, or that the real one lacks, and can choose the wrong order."], "caution": "Some of these results are doubtful; see the notes after them.", "structure": {"cell": {"a": 9.798, "c": 6.194}, "sites": [["K", "2a", 0, 0, 0], ["Ba", "8h", 0.2003, 0.3991, 0], ["F", "4d", 0, 0.5, 0.25], ["F", "16i", 0.1014, 0.2059, 0.2565]], "relaxed_in": "r²SCAN", "starting_structure": "a calculated one from the Alexandria database"}, "values": {"magnetic_order": "ferromagnetic", "kind_of_order_is_decided_in_this_method": true, "net_moment_μB_per_formula_unit": 1.0, "magnetisation_T": 0.039, "site_moments_μB": {"F1": 0.04, "F2": 0.12}, "spin_polarisation_at_fermi_level_percent": -99, "whole_band_gap_of_the_insulating_spin_eV": 7.76, "list_of_orders": [{"order": "parallel spins", "energy_meV_per_magnetic_atom": 0}, {"order": "no moments", "energy_meV_per_magnetic_atom": 6.1}]}, "ground_state": {"method": "r²SCAN", "program": "dft", "energy_above_hull_meV_per_atom": 57}, "notes_on_the_results": {"notes": ["By their coarse meshes of k-points, the list's energies can be several meV off.", "The polarisation is averaged over about 0.1 eV, and is negative since it favours the minority spin.", "This is the lowest state found from seven collinear starts. The list's distances and energies, per magnetic atom, are from rougher runs with fewer k-points, on the structure relaxed from parallel spins. With the full k-points, and relaxed only where that promised a gain, the best other state lies 6.1 meV per magnetic atom higher. The atoms that count as magnetic here are 4/5 of the F.", "The ground state's Fermi level lies less than 0.1 eV below a gap of about 7.5 eV, with 1 hole between them for every 15 atoms. It is a half-metal, with its gap in the majority spin. The crystal's carriers and moments are those of holes in its anions' p bands. A functional without exact exchange spreads such holes too far, and so can a hybrid on the same symmetric structure. A real crystal would probably trap them, on single anions or in bonds between two, and not be a magnetic metal."]}}